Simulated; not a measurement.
{"formula": "TiGeF6", "space_group": "Fm-3m", "property": "electronic permittivity and Born charges", "method": {"name": "HSE06 perturbation theory, with the ions held, on the structure from r²SCAN+U (U = 1.4 eV on Ti)", "program": "dft", "known_error": "In our tests of HSE06 on 19 crystals without moments, the electronic permittivity was typically 2% from the measured one, and at worst 35% too low."}, "notes": ["The indices and the reflectance, at normal incidence, hold well below the gap and above the vibrations, and the polarisability is by Clausius and Mossotti's relation.", "Tensors have x along a and y in the plane of a and b, and a Born tensor is that of the atom at its site's listed position, with a row for each direction of the field.", "The remaining notes are on the crystal's structure and ground state.", "In our tests on five chlorides and bromides, the gap in r²SCAN with a U was up to 1.5 eV too narrow. We have tested no fluoride, whose gap may be several eV too narrow."], "caution": "Some of these results are doubtful; see the notes after them.", "values": {"electronic_permittivity": 2.59, "refractive_index": 1.61, "principal_refractive_indices": [1.611, 1.611, 1.611], "birefringence": 0.0, "reflectance_below_the_gap": 0.055, "electronic_polarisability_Å3_per_formula_unit": 11.4, "electronic_permittivity_tensor": [[2.59, 0, 0], [0, 2.59, 0], [0, 0, 2.59]], "born_charges_e": [{"site": "Ti", "mean": 5.44}, {"site": "Ge", "mean": 3.74}, {"site": "F", "mean": -1.53, "tensor": [[-3.6, 0, 0], [0, -0.49, 0], [0, 0, -0.49]]}]}, "structure": {"cell": {"a": 8.2}, "sites": [["Ti", "4a", 0, 0, 0], ["Ge", "4b", 0.5, 0.5, 0.5], ["F", "24e", 0.229, 0, 0]], "relaxed_in": "r²SCAN+U (U = 1.4 eV on Ti)", "starting_structure": "a calculated one from the Alexandria database"}, "ground_state": {"method": "r²SCAN+U", "program": "dft", "energy_above_hull_meV_per_atom": 61, "magnetic_order": "none"}, "notes_on_the_results": {"notes": ["The structure's stability wasn't tested in HSE06. In r²SCAN+U a vibration at Γ is imaginary, at 54i cm⁻¹."]}, "run_times": {"this_property": ["HSE06 single point (8 atoms, 16 k-points): 13 s on 16 vCPUs (Intel Xeon).", "HSE06 DFPT permittivity and Born charges with their ground state (8 atoms, 16 k-points, 144-point k-mesh for the field's response in a reduced basis, 384-point k-mesh for the sum of the electric susceptibility, 2×2×2 k-mesh for the exact exchange in that response): 4.2 min on 16 vCPUs (Intel Xeon).", "Together these used 70 vCPU-minutes."]}}